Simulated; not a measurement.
{"formula": "Y6Au2TeSe3", "space_group": "C2/m", "property": "plasma frequency and Fermi velocity", "method": {"name": "r²SCAN+rVV10", "program": "The DFT code and BoltzTraP2 26.3.1", "known_error": "In our tests on 28 metals, its plasma frequencies missed the measured ones by 13% in the median and were mostly too high, most of all in the magnets Fe and FeSn, at 1.7 and 2.6 times the measured."}, "notes": ["BoltzTraP2 interpolated the bands from 557 irreducible k-points. The sums over the Fermi surface are at 300 K, without spin–orbit coupling. The plasma frequency is Drude's, unscreened. All electrons are taken to have one mean free path λ, which isn't calculated. Correlations that make electrons heavier are left out."], "structure": {"cell": {"a": 18.485, "b": 4.04, "c": 8.51, "beta": 107.52}, "sites": [["Y", "4i", 0.1611, 0, 0.6031], ["Y", "4i", 0.176, 0, 0.1172], ["Y", "4i", 0.4896, 0, 0.728], ["Au", "4i", 0.3211, 0, 0.6317], ["Te", "2a", 0, 0, 0], ["Se", "2c", 0, 0, 0.5], ["Se", "4i", 0.3413, 0, 0.1463]], "relaxed_in": "r²SCAN+rVV10", "starting_structure": "a calculated one from the Alexandria database"}, "values": {"plasma_frequency_eV": 2.7, "rms_fermi_velocity_1e5_m_per_s": 4.29, "resistivity_times_mean_free_path_1e-16_ohm_m2": 30.7, "lowest_plasma_frequency_eV": 2.31, "highest_plasma_frequency_eV": 3.06, "resistivity_times_mean_free_path_along_best_axis_1e-16_ohm_m2": 24.8, "resistivity_times_mean_free_path_along_worst_axis_1e-16_ohm_m2": 41.4}, "ground_state": {"method": "r²SCAN+rVV10", "program": "dft", "energy_above_hull_meV_per_atom": 40, "magnetic_order": "none"}, "notes_on_the_results": {"notes": ["The plasma frequency is 3.06 eV at 13° from c, 2.68 along b and 2.31 at 13° from the normal to the bc plane, with a root mean square of 2.70. On their own k-mesh, these sums have 0.38 states per eV and atom at the Fermi level.", "The resistivity times λ is 24.8 × 10⁻¹⁶ Ω m² at 16° from c, 30.0 along b and 41.4 at 16° from the normal to the bc plane, with a harmonic mean of 30.7."]}, "run_times": {"this_property": ["r²SCAN+rVV10 single point with band energies, 5 runs (12 atoms, 160 k-points): from 13 s (bands at 85 k-points) to 30 s (bands at 557 k-points) on 16 vCPUs (AMD EPYC), summing to 1.9 min.", "BoltzTraP2, band interpolation and Boltzmann transport, 3 runs (12 atoms, 5 bands): from 3 s (85 irreducible k-points) to 3 s (557 irreducible k-points) on 4 vCPUs (AMD EPYC), summing to 9 s.", "Together these used 30 vCPU-minutes."]}}